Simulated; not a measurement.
{"material": "amorphous Ga₀.₉Ta₀.₁O₁.₆ on monolayer MoSe₂", "family": "amorphous insulators on monolayer channels", "design": {"channel": "MoSe2", "host": "Ga", "guest": "Ta", "share": 0.1, "nitrogen": 0}, "what": "one cell of amorphous Ga₀.₉Ta₀.₁O₁.₆", "formula": "Ga41Ta5O74", "method": "Quenched from the melt with the learned potential PET-MAD, which also gave the vibrations, and relaxed with its cell in r²SCAN (our DFT code). The gap with vibrations is from one snapshot, so its difference from the gap at rest is noisy. A gap is at Γ. It passes over one filled level for every 20 anions, and up to as many empty ones that are spread over fewer than ten atoms. The optical permittivity is from r²SCAN in VASP.", "check_against_measurements": {"summary": "This method failed its check, against 20 barriers for holes by photoemission on MoS₂ and WS₂ of one or more layers. A change of insulator was 1.31 eV off (root mean square), where 0.5 was allowed and predicting no change gives 1.28. The values were 1.0 eV off, and the worst, one each of TiO₂ and ZnO, 2.5 eV. Three changes of channel on silica were 0.95 eV off, against 0.57. Six conduction edges by internal photoemission were from 0.4 eV too low to 1.4 eV too high. These figures are from before hydrogen was tethered to the anions in the melt. The channel's gap, which the barrier for electrons subtracts, is unchecked, as are the density, the permittivity and the bonds.", "properties": {}}, "caveats": ["By our own rule, a cell is partly crystallised if its cations' strongest Bragg peak is over half a perfect crystal's. Glassy ones have 0.15 to 0.4 of it, and some lie between.", "The hybrid's gaps of these glasses can miss those of real films by about 2 eV either way. Silica's is 9.9 eV against a measured 8.9 (Afanas'ev and Stesmans, 2000)."], "quench_ps": 14.1, "partly_crystallised": false, "density_g_cm3": 5.324, "optical_permittivity_zz": 3.43, "gap_ev": {"r2scan": 2.854, "hse06": 4.02, "dielectric_dependent_pbe0": 5.184, "dielectric_dependent_pbe0_with_vibrations": 4.771}, "cations": {"Ga": {"anions_around": 4.439, "median_bond_angstrom": 1.883}, "Ta": {"anions_around": 5.6, "median_bond_angstrom": 1.971}}, "largest_force_left_ev_angstrom": 0.034, "structure_from_learned_potential": {"lattice_angstrom": [[11.61, 0.0, 0.0], [0.0, 11.61, 0.0], [0.0, 0.0, 11.61]], "sites_fractional": [["Ga", 0.7152, 0.8702, 0.9054], ["O", 0.123, 0.9599, 0.8689], ["Ga", 0.181, 0.4423, 0.6699], ["O", 0.8459, 0.5672, 0.1912], ["O", 0.5954, 0.985, 0.1983], ["O", 0.3569, 0.8087, 0.1708], ["O", 0.6424, 0.4231, 0.1292], ["Ga", 0.4754, 0.7565, 0.5031], ["O", 0.0875, 0.3621, 0.804], ["Ga", 0.8162, 0.7446, 0.1309], ["O", 0.8148, 0.9441, 0.5563], ["Ta", 0.7058, 0.2923, 0.0599], ["O", 0.2554, 0.4666, 0.5231], ["O", 0.9091, 0.7402, 0.9994], ["Ga", 0.5445, 0.5266, 0.4615], ["O", 0.7675, 0.1394, 0.7439], ["O", 0.1286, 0.7841, 0.0522], ["O", 0.7726, 0.1229, 0.0116], ["O", 0.225, 0.1562, 0.8133], ["O", 0.4814, 0.7385, 0.7792], ["O", 0.3701, 0.3906, 0.9874], ["O", 0.0709, 0.5456, 0.0722], ["O", 0.4798, 0.8002, 0.343], ["O", 0.9299, 0.5509, 0.8742], ["O", 0.3291, 0.648, 0.9797], ["Ga", 0.2202, 0.5978, 0.4363], ["Ga", 0.2871, 0.7897, 0.0294], ["O", 0.2301, 0.077, 0.5672], ["Ga", 0.5944, 0.632, 0.7431], ["Ga", 0.0459, 0.8616, 0.1712], ["Ga", 0.3063, 0.9103, 0.2903], ["O", 0.3939, 0.6293, 0.432], ["Ga", 0.3228, 0.9484, 0.5795], ["O", 0.0055, 0.1505, 0.6546], ["O", 0.5226, 0.5251, 0.8384], ["O", 0.0375, 0.3778, 0.1872], ["Ga", 0.0799, 0.2058, 0.7859], ["Ga", 0.9041, 0.8835, 0.6687], ["O", 0.6559, 0.7139, 0.1602], ["O", 0.8586, 0.3571, 0.6761], ["O", 0.1869, 0.1047, 0.0704], ["Ga", 0.2528, 0.046, 0.9237], ["Ga", 0.0802, 0.1104, 0.5165], ["O", 0.4424, 0.2484, 0.1906], ["Ga", 0.4114, 0.3978, 0.2443], ["O", 0.4741, 0.8841, 0.5946], ["O", 0.0578, 0.8981, 0.6314], ["O", 0.6049, 0.1695, 0.3928], ["Ga", 0.0261, 0.1221, 0.0637], ["O", 0.7157, 0.8281, 0.3715], ["Ga", 0.1051, 0.8516, 0.4528], ["O", 0.6316, 0.4026, 0.5411], ["O", 0.1345, 0.701, 0.5168], ["O", 0.9855, 0.158, 0.9101], ["Ga", 0.7679, 0.4598, 0.5967], ["Ga", 0.9822, 0.2743, 0.2925], ["Ga", 0.9795, 0.6431, 0.5481], ["Ga", 0.5424, 0.2848, 0.4795], ["Ga", 0.326, 0.1503, 0.1342], ["Ga", 0.3831, 0.6759, 0.2669], ["O", 0.5878, 0.9416, 0.8487], ["O", 0.2896, 0.8438, 0.6994], ["Ga", 0.1818, 0.3678, 0.4222], ["Ga", 0.9619, 0.442, 0.763], ["Ga", 0.9972, 0.877, 0.9337], ["O", 0.8936, 0.7235, 0.6687], ["O", 0.274, 0.5186, 0.7707], ["O", 0.9846, 0.9671, 0.0653], ["O", 0.1481, 0.8819, 0.2839], ["O", 0.3963, 0.043, 0.721], ["O", 0.7332, 0.5517, 0.7184], ["O", 0.8035, 0.0334, 0.2974], ["O", 0.3705, 0.0526, 0.2559], ["O", 0.0603, 0.7483, 0.8374], ["O", 0.9069, 0.8225, 0.2358], ["O", 0.8469, 0.1913, 0.4778], ["O", 0.4256, 0.2119, 0.5439], ["O", 0.6811, 0.1904, 0.1923], ["O", 0.2787, 0.8739, 0.446], ["Ga", 0.816, 0.5016, 0.3389], ["O", 0.0897, 0.2392, 0.4092], ["Ta", 0.8526, 0.9052, 0.4034], ["Ga", 0.7487, 0.0287, 0.1415], ["Ga", 0.6075, 0.8384, 0.259], ["O", 0.6604, 0.5505, 0.3481], ["O", 0.8443, 0.3634, 0.0155], ["Ta", 0.3744, 0.5215, 0.8926], ["Ta", 0.3306, 0.1943, 0.6721], ["O", 0.4158, 0.2876, 0.7716], ["O", 0.4575, 0.5495, 0.199], ["O", 0.6002, 0.2738, 0.9455], ["O", 0.2032, 0.2881, 0.626], ["O", 0.2558, 0.3833, 0.2695], ["O", 0.8331, 0.3419, 0.3096], ["O", 0.2306, 0.6277, 0.2732], ["O", 0.5638, 0.6407, 0.5749], ["O", 0.9506, 0.1624, 0.1902], ["Ga", 0.042, 0.6523, 0.9633], ["Ga", 0.9326, 0.4615, 0.1001], ["O", 0.0874, 0.4964, 0.378], ["O", 0.7505, 0.8885, 0.0582], ["Ga", 0.852, 0.1986, 0.6304], ["O", 0.7061, 0.7258, 0.8454], ["Ga", 0.1468, 0.8507, 0.7516], ["O", 0.0401, 0.5233, 0.6465], ["Ga", 0.1419, 0.4992, 0.2214], ["Ga", 0.53, 0.1206, 0.2577], ["Ga", 0.4455, 0.2628, 0.923], ["Ga", 0.7612, 0.1876, 0.3478], ["O", 0.4752, 0.3995, 0.3895], ["O", 0.8578, 0.5396, 0.4881], ["O", 0.0172, 0.9922, 0.4308], ["O", 0.344, 0.9019, 0.9248], ["O", 0.9494, 0.7762, 0.4476], ["Ga", 0.8404, 0.0996, 0.8706], ["Ta", 0.4483, 0.8921, 0.7841], ["O", 0.8654, 0.9291, 0.8336], ["Ga", 0.8346, 0.6508, 0.7964], ["Ga", 0.6196, 0.5623, 0.1943], ["O", 0.3881, 0.129, 0.9872]]}, "structure_after_r2scan": {"lattice_angstrom": [[11.806, -0.018, -0.002], [-0.018, 11.653, -0.193], [-0.002, -0.193, 11.219]], "sites_fractional": [["Ga", 0.7142, 0.8752, 0.9021], ["O", 0.1247, 0.9526, 0.8691], ["Ga", 0.1772, 0.4449, 0.6719], ["O", 0.8479, 0.5691, 0.1792], ["O", 0.5916, 0.9816, 0.1962], ["O", 0.3554, 0.8079, 0.1736], ["O", 0.641, 0.4212, 0.123], ["Ga", 0.4767, 0.7586, 0.508], ["O", 0.079, 0.3642, 0.8134], ["Ga", 0.8176, 0.7396, 0.1255], ["O", 0.8196, 0.9482, 0.5558], ["Ta", 0.7064, 0.2881, 0.0562], ["O", 0.2559, 0.465, 0.5242], ["O", 0.9131, 0.7401, 0.9912], ["Ga", 0.5449, 0.5298, 0.454], ["O", 0.7746, 0.141, 0.7376], ["O", 0.1341, 0.7725, 0.0507], ["O", 0.7707, 0.1178, 0.0071], ["O", 0.2199, 0.1553, 0.8225], ["O", 0.4865, 0.7464, 0.7813], ["O", 0.3876, 0.3925, 0.0306], ["O", 0.0728, 0.5391, 0.0639], ["O", 0.4911, 0.7899, 0.3439], ["O", 0.9254, 0.5488, 0.8775], ["O", 0.3386, 0.6368, 0.9813], ["Ga", 0.2234, 0.5989, 0.4395], ["Ga", 0.29, 0.7799, 0.0266], ["O", 0.238, 0.0869, 0.5649], ["Ga", 0.5947, 0.6343, 0.7453], ["Ga", 0.0483, 0.8543, 0.168], ["Ga", 0.2994, 0.91, 0.2923], ["O", 0.3885, 0.6345, 0.4395], ["Ga", 0.3266, 0.9577, 0.5822], ["O", 0.0092, 0.1547, 0.6516], ["O", 0.5164, 0.528, 0.8359], ["O", 0.0288, 0.3782, 0.1869], ["Ga", 0.0797, 0.2088, 0.7913], ["Ga", 0.9082, 0.8775, 0.6612], ["O", 0.6589, 0.7119, 0.1483], ["O", 0.8554, 0.3581, 0.6687], ["O", 0.1834, 0.0999, 0.0818], ["Ga", 0.248, 0.041, 0.9282], ["Ga", 0.0889, 0.1158, 0.5113], ["O", 0.4419, 0.2393, 0.1958], ["Ga", 0.4085, 0.4001, 0.2156], ["O", 0.4765, 0.8921, 0.5974], ["O", 0.0612, 0.8978, 0.6305], ["O", 0.6014, 0.1694, 0.3994], ["Ga", 0.0253, 0.1174, 0.0722], ["O", 0.7224, 0.828, 0.365], ["Ga", 0.1031, 0.8514, 0.4581], ["O", 0.6312, 0.4092, 0.5318], ["O", 0.1334, 0.7005, 0.5214], ["O", 0.9878, 0.1521, 0.9138], ["Ga", 0.7667, 0.4614, 0.591], ["Ga", 0.9716, 0.2805, 0.3003], ["Ga", 0.9811, 0.6393, 0.5445], ["Ga", 0.5349, 0.2947, 0.4723], ["Ga", 0.3193, 0.1462, 0.1481], ["Ga", 0.3833, 0.677, 0.2691], ["O", 0.5894, 0.9494, 0.8521], ["O", 0.2941, 0.8489, 0.698], ["Ga", 0.1856, 0.3705, 0.4114], ["Ga", 0.9578, 0.4392, 0.7611], ["Ga", 0.9953, 0.8749, 0.9259], ["O", 0.8931, 0.72, 0.6698], ["O", 0.2676, 0.516, 0.7821], ["O", 0.9892, 0.962, 0.0667], ["O", 0.1465, 0.8763, 0.2863], ["O", 0.3949, 0.0529, 0.7289], ["O", 0.7306, 0.5509, 0.7209], ["O", 0.7987, 0.0327, 0.2968], ["O", 0.3674, 0.0498, 0.2677], ["O", 0.0649, 0.7414, 0.8287], ["O", 0.9114, 0.8171, 0.2331], ["O", 0.8578, 0.2006, 0.4639], ["O", 0.4334, 0.2383, 0.5706], ["O", 0.6762, 0.1893, 0.1914], ["O", 0.2802, 0.8726, 0.4499], ["Ga", 0.8101, 0.506, 0.3286], ["O", 0.0923, 0.2441, 0.4067], ["Ta", 0.8566, 0.906, 0.3967], ["Ga", 0.7431, 0.028, 0.1394], ["Ga", 0.6101, 0.8357, 0.2544], ["O", 0.6602, 0.558, 0.3415], ["O", 0.8412, 0.3567, 0.0051], ["Ta", 0.3765, 0.5022, 0.8976], ["Ta", 0.3297, 0.2047, 0.6878], ["O", 0.3898, 0.313, 0.808], ["O", 0.4597, 0.556, 0.1955], ["O", 0.5977, 0.2619, 0.942], ["O", 0.2034, 0.2896, 0.6381], ["O", 0.2552, 0.3801, 0.2554], ["O", 0.8226, 0.3471, 0.3019], ["O", 0.2346, 0.6224, 0.2703], ["O", 0.5664, 0.6446, 0.5745], ["O", 0.9429, 0.1636, 0.1957], ["Ga", 0.0456, 0.6502, 0.9587], ["Ga", 0.9338, 0.4578, 0.0869], ["O", 0.0914, 0.4985, 0.3777], ["O", 0.7548, 0.8866, 0.0585], ["Ga", 0.8586, 0.1994, 0.6229], ["O", 0.7047, 0.7275, 0.8481], ["Ga", 0.1522, 0.8421, 0.7467], ["O", 0.0385, 0.5198, 0.6454], ["Ga", 0.1403, 0.497, 0.2147], ["Ga", 0.5265, 0.1156, 0.2599], ["Ga", 0.4442, 0.2579, 0.9497], ["Ga", 0.7551, 0.1899, 0.3451], ["O", 0.4721, 0.4042, 0.3752], ["O", 0.8581, 0.5406, 0.4829], ["O", 0.0197, 0.9949, 0.429], ["O", 0.3427, 0.8991, 0.9293], ["O", 0.9505, 0.7778, 0.4508], ["Ga", 0.846, 0.0978, 0.8658], ["Ta", 0.4508, 0.8974, 0.7877], ["O", 0.8664, 0.9279, 0.8295], ["Ga", 0.833, 0.651, 0.8013], ["Ga", 0.6157, 0.5647, 0.1839], ["O", 0.3817, 0.1226, 0.9952]]}, "run_times": ["r²SCAN and HSE06 on the channel in our DFT code, 2 runs (3 to 12 atoms): 10 to 58 s each on 16 vCPUs (AMD EPYC).", "melt, quench and vibrations of the glass with PET-MAD, 6 runs (120 atoms): 2,611 to 5,065 s each on 4 vCPUs (AMD EPYC).", "r²SCAN relaxation of the glass in our DFT code, 6 runs (120 atoms): 136 to 478 s each on 16 vCPUs (AMD EPYC, Intel Xeon).", "levels of the glass in our DFT code, once with HSE06 and twice with dielectric-dependent PBE0, 6 runs (120 atoms): 366 to 683 s each on 16 vCPUs (AMD EPYC).", "melt and quench of the film with PET-MAD, 16 runs (152 atoms): 1,790 to 2,991 s each on 4 vCPUs (AMD EPYC).", "relaxation of the sheet on the film with PET-MAD and D3, 16 runs (188 atoms): 511 to 848 s each on 4 vCPUs (AMD EPYC).", "r²SCAN+rVV10 relaxation of the stack in our DFT code, 16 runs (188 atoms): 92 to 250 s each on 16 vCPUs (AMD EPYC, Intel Xeon)."]}